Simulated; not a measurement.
{"formula": "MnTiS4", "space_group": "P2/m", "property": "relaxed structure and formation energy", "method": {"name": "r²SCAN+rVV10", "program": "dft", "known_error": "On layered crystals in our tests, it missed measured formation enthalpies by 0.08 eV per atom and volumes by 1.9% on average. Its competing phases and elements may have used one too. Put on one zero, their energies agreed within 0.13 meV per atom in nine of ten, but about one magnetic run in fifty ended in another state."}, "notes": ["A learned potential took the relaxation's first steps, and DFT finished it. No distortion of lower symmetry was looked for, except any that an order of spins or orbitals brings, so the crystal may be unstable against one.", "The hull is built from a list of measured and predicted phases of these elements, in the same method. Most of those were relaxed by a learned potential and then loosely by DFT, which in a few left the potential's cell as it was.", "In our tests the cohesive energies of 22 transition metals missed by 0.4 eV per atom on average, and a compound carries its elements' errors in proportion.", "A label such as S1 counts that element's sites, in the structure's order.", "Our list of phases has no other structure of this formula, so none was compared.", "Its gap is called direct or indirect in the zone of the magnetic cell, which is twice as large as the crystal's primitive cell and folds its bands.", "r²SCAN+rVV10 can choose the wrong magnetic order, or give one to a crystal that really has none."], "caution": "Some of these results are doubtful; see the notes after them.", "values": {"formation_energy_eV_per_atom": -1.125, "energy_above_hull_meV_per_atom": 32, "cohesive_energy_eV_per_atom": 4.57, "band_gap_eV": 0.17, "gap_is_direct": true, "least_direct_gap_eV": 0.17, "density_g_per_cm3": 3.33, "volume_Å3_per_atom": 19.19, "magnetic_order": "antiferromagnetic", "kind_of_order_is_decided_in_this_method": true, "net_moment_μB_per_formula_unit": 0.0, "dimensions_of_bonding": 2, "is_polar": false, "nearest_neighbours_Å": {"Mn–S": 2.35, "Ti–S": 2.41}, "neighbours": {"Mn": "6 S at 2.35 Å [MnS₆ octahedron]", "Ti": "6 S at 2.41 Å [TiS₆ octahedron]", "S1": "1 Mn at 2.35 Å and 2 Ti at 2.41 Å", "S2": "2 Mn at 2.35 Å and 1 Ti at 2.41 Å"}, "shortest_distances_of_other_pairs_Å": {"Mn–Ti": 3.35, "Mn–Mn": 3.38, "Ti–Ti": 3.38}, "lowest_mixture_of_other_formulas": [{"formula": "MnS2", "space_group": "P-3m1", "share_of_atoms": 0.5, "formation_energy_eV_per_atom": -0.8, "structure_is_by_analogy": true}, {"formula": "TiS2", "space_group": "P-3m1", "share_of_atoms": 0.5, "formation_energy_eV_per_atom": -1.515, "structure_is_from": "the Materials Project"}], "energy_above_that_mixture_meV_per_atom": 32}, "structure": {"cell": {"a": 5.794, "b": 3.376, "c": 6.183, "beta": 107.85}, "sites": [["Mn", "1a", 0, 0, 0], ["Ti", "1e", 0.5, 0.5, 0], ["S", "2m", 0.2486, 0, 0.7627], ["S", "2n", 0.2314, 0.5, 0.2312]], "relaxed_in": "r²SCAN+rVV10", "before_relaxation": {"source": "a calculated one from the Alexandria database", "space_group": "P2/m", "cell": {"a": 5.748, "b": 3.357, "c": 6.844, "beta": 106.19}, "sites": [["Mn", "1a", 0, 0, 0], ["Ti", "1e", 0.5, 0.5, 0], ["S", "2m", 0.2533, 0, 0.7832], ["S", "2n", 0.2244, 0.5, 0.2104]]}}, "notes_on_the_results": {"notes": ["Through its 6 S, Mn shares edges with 2 Mn and 4 Ti. Through its 6 S, Ti shares edges with 4 Mn and 2 Ti.", "The strongest bonds, judged by their lengths, form layers, and the shortest contact between those is S–S at 3.62 Å.", "The formation energy is relative to antiferromagnetic δ-Mn (lower in r²SCAN+rVV10 than its usual form), ω-Ti (lower in r²SCAN+rVV10 than its usual form) and orthorhombic S₈.", "Calculated moments can open a gap as narrow as this crystal's in one that is really a metal, as r²SCAN's do in TaSe₂, though a real gap may also be wider."]}, "run_times": {"relaxation_and_ground_state": ["The learned potential PET-OMat, first guess at the structure, which DFT may not use (6 atoms): 11 s on 4 vCPUs (Intel Xeon).", "r²SCAN+rVV10 single point, 2 runs (6 atoms): 12 s (72 k-points, spin-polarised) and 14 s (384 k-points, light settings) on 4 vCPUs (AMD EPYC).", "r²SCAN+rVV10 single point, 19 runs (spin-polarised, light settings): from 6 s (6 atoms, 384 k-points) to 18 s (24 atoms, 105 k-points) on 16 vCPUs (AMD EPYC), summing to 3.0 min.", "r²SCAN+rVV10 relaxation, 5 runs (spin-polarised): from 13 s (6 atoms, 336 k-points, 5 steps) to 34 s (12 atoms, 384 k-points, 4 steps) on 16 vCPUs (AMD EPYC), summing to 1.7 min.", "r²SCAN+rVV10 single point with band energies, 2 runs (12 atoms, 384 k-points, spin-polarised): 28 s (bands at 183 k-points) and 34 s (bands at 42 k-points) on 16 vCPUs (AMD EPYC).", "Together these used 95 vCPU-minutes."]}}